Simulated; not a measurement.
{"formula": "AgPdSbSe3", "space_group": "P2_12_12_1", "property": "spin–orbit splittings at the band edges", "method": {"name": "r²SCAN with spin–orbit coupling", "program": "dft", "known_error": "In our tests on 11 semiconductors with no atom heavier than tellurium, r²SCAN's split-off energies were typically 5% under the measured ones (in Carrier and Wei, arXiv:cond-mat/0403409), while its gaps are usually too narrow, and its spin splittings have had only one test against measurement (Sakano et al., arXiv:1205.3005)."}, "notes": ["The bands, and so the gap, were made self-consistent with spin–orbit coupling, with no atom moved.", "Coordinates of k are in the reciprocal axes of the conventional cell.", "The remaining notes are on the crystal's structure and ground state.", "r²SCAN+rVV10 puts Cu's and Ag's filled d levels too high, so such a compound's gap is typically 0.6 to 1.1 eV too narrow, and can close."], "caution": "The crystal's structure or ground state is in some doubt; see the notes after the results.", "structure": {"cell": {"a": 4.88, "b": 8.28, "c": 14.028}, "sites": [["Ag", "4a", 0.0488, 0.1841, 0.4493], ["Pd", "4a", 0.0247, 0.5944, 0.7402], ["Sb", "4a", 0.0597, 0.1801, 0.1324], ["Se", "4a", 0.1987, 0.1015, 0.9197], ["Se", "4a", 0.2422, 0.3336, 0.7076], ["Se", "4a", 0.3023, 0.444, 0.4012]], "relaxed_in": "r²SCAN+rVV10", "starting_structure": "a calculated one from the Open Quantum Materials Database"}, "values": {"r²SCAN_gap_without_the_coupling_eV": 0.62, "r²SCAN_gap_with_the_coupling_eV": 0.59, "valence_top_at": "near k = (0.4, 0.17, 0)", "conduction_bottom_at": "near k = (0.33, 0, 0)", "valence_spin_splitting_meV": 29, "conduction_spin_splitting_meV": 10}, "ground_state": {"method": "r²SCAN+rVV10", "program": "dft", "energy_above_hull_meV_per_atom": 22, "magnetic_order": "none"}, "notes_on_the_results": {"notes": ["Without the coupling, neither edge is a threefold level that lies clear of the other bands, so no split-off energy is given.", "Spins at the valence edge: the band's two branches lie 29 meV apart. The edge lies 0.184 Å⁻¹ from the zone-boundary point k = (0.5, 0, 0), where time reversal makes them meet, and 103 meV higher than the band there. That is more than the splitting, so the edge has been moved by something else, and no linear coefficient describes it. Close to that point the band's branches part by 2αk, with α of 0.98 eV Å along [1 0 0] and next to nothing across it, which doesn't count as the edge's.", "Spins at the conduction edge: the band's two branches lie 10 meV apart, with their spins along [1 0 0]. The edge is a valley away from the k-points at which time reversal makes them meet, so it has no linear coefficient.", "The remaining notes are on the crystal's structure and ground state.", "The crystal's relaxation moved far from the starting structure."]}, "run_times": {"this_property": ["r²SCAN single point (24 atoms, 24 k-points): 38 s on 4 vCPUs (AMD EPYC).", "r²SCAN single point (24 atoms, 72 k-points): 24 s on 16 vCPUs (AMD EPYC).", "r²SCAN single point with band energies, 3 runs (24 atoms, 48 k-points): from 22 s (bands at 7 k-points) to 56 s (bands at 79 k-points) on 16 vCPUs (AMD EPYC), summing to 2.1 min.", "r²SCAN+SOC single point with band energies (24 atoms, 24 k-points, with a search for the band edges over many further k-points): 5.0 min on 16 vCPUs (AMD EPYC).", "Together these used 2.0 vCPU-hours."]}}